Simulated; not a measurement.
{"material": "Pmmn Cu₃Al(100) on P-3m1 Ta₂C(10-10)", "family": "joints between two conductors", "design": {"substrate": "Ta2C", "film": "Cu3Al", "fit": 1}, "method": "One abrupt interface between two stoichiometric slabs in vacuum, at 0 K, with the film strained to the substrate. Indices are on the axes of each space group's standard setting. Each crystal was relaxed beforehand in r²SCAN+rVV10 in VASP. The learned potential PET-MAD ranked its faces and endings, and with D3 chose the arrangement, and but for magnetic metals and some other magnets set the film's thinning and inner displacements and each slab's far face, which DFT holds as they are. r²SCAN+rVV10 in our DFT code (PAW, 480 eV, dipole correction) relaxed up to 6 Å on each side of the interface, and the same atoms of each slab alone, for up to three pairs of endings. The values are those of the pair with the highest work of separation less the cost of its two cuts, which is the potential's less what the bare slabs gain in DFT.", "check_against_measurements": {"summary": "The works were compared with published values for 30 pairs. The 6 pairs of solid elements, whose values rest on estimated surface energies, were 0.27 J/m² off (root mean square), but the 24 of a metal on a carbide, nitride or boride, mostly measured as liquid drops and then raised by 28% (the median by which the solid metals' calculated surface energies exceed their liquids' measured surface tensions), were 1.3 J/m² too high on average, and their differences hardly beat predicting none (1.15 against 1.26 J/m²). The work functions of 41 faces, nearly all of elements, were 0.31 eV off, and 0.11 eV too low on average. Works between other compounds, and the distance, are unchecked. About a fifth of the library was added after this comparison: most of its magnets, ordered alloys and semimetals, every crystal of over 24 atoms, and those with Pr, Nd or a noble gas.", "properties": {"work of separation": {"bar": "missed, with an error in a change of 1.18 J/m², against a bar of 0.45 and 1.44 for predicting no change", "least_change_taken_as_resolved": "1.45 J/m²"}, "contact potential": {"bar": "missed, with an error in a change of 0.41 eV, against a bar of 0.30 and 0.82 for predicting no change", "least_change_taken_as_resolved": "0.45 eV"}}}, "warnings": ["Nothing tests how far the two crystals would react in time, or whether this interface could be grown. Other faces, endings or oxygen contents can give very different values."], "substrate": {"formula": "Ta2C", "space_group": "P-3m1", "lattice_lengths_A": [3.103, 3.103, 4.935], "face": "(10-10)", "cells_in_the_ending": 1, "outer_planes_before_relaxing": "Ta, Ta at 0.9 Å, C at 1.8 Å, Ta at 2.7 Å", "on_the_relaxed_bare_face": "each element's outermost atom lies at a depth of 0.0 Å for Ta and 1.7 Å for C", "bare_work_function_eV": 4.32}, "film": {"formula": "Cu3Al", "space_group": "Pmmn", "lattice_lengths_A": [4.175, 5.096, 4.498], "face": "(100)", "cells_in_the_ending": 1, "outer_planes_before_relaxing": "Cu₃Al, Cu₃Al at 2.1 Å", "on_the_relaxed_bare_face": "each element's outermost atom lies at a depth of 0.0 Å for Al and 0.1 Å for Cu", "note": "The lattice lengths are the unstrained crystal's, and the bare levels the strained film's.", "bare_work_function_eV": 4.94}, "fit": "2 cells of Cu₃Al(100) on 3 of Ta₂C(10-10), with [010] along [0001], in 45.9 Å² and 93 atoms; the film is strained by +3.5% and −3.2% in the plane and −0.1% along its normal", "values": {"work_of_separation_J_per_m2": 4.15, "shortest_distance_across_A": 2.47, "contact_potential_eV": 0.62}, "standard_errors": {}, "definitions": {"work_of_separation_J_per_m2": "The energy to part the interface into two relaxed slabs, with the film still strained.", "shortest_distance_across_A": "The shortest distance between an atom of the substrate and one of the film.", "contact_potential_eV": "The film's work function less the substrate's, on the bare faces that join."}, "search": ["the learned potential PET-MAD, with D3's dispersion, relaxed 30 placings of 3 pairs of endings, and has a work of separation of 4.56 J/m² for this one", "Ta₂C ends, before relaxing and in one cell of its face, in Ta, Ta at 0.9 Å, C at 1.8 Å, Ta at 2.7 Å", "Cu₃Al ends, before relaxing and in one cell of its face, in Cu₃Al, Cu₃Al at 2.1 Å"], "other_endings": ["in the same DFT with Ta₂C ending in C, Ta at 0.9 Å, Ta at 1.8 Å, C at 2.7 Å, which ranks 0.24 J/m² behind: contact potential −0.47 eV and work of separation 3.87 J/m², with a bare work function of 5.41 eV for Ta₂C and Cu–C nearest across (its joined cell's furthest atom, of Al, moved 0.57 Å)", "in the same DFT with Ta₂C ending in Ta, C at 0.9 Å, Ta at 1.8 Å, Ta at 2.7 Å, which ranks 0.33 J/m² behind: contact potential +1.10 eV and work of separation 3.51 J/m², with a bare work function of 3.85 eV for Ta₂C and Al–C nearest across (its joined cell's furthest atom, of Al, moved 1.17 Å)"], "bonding": "shortest distance across 2.47 Å (Cu–Ta, the film's atom first); contacts within 1.17 times their covalent radii and 0.7 Å of both atoms' shortest: Cu–Ta 30.5 per nm² at 2.47–3.19 Å, Al–Ta 15.2 per nm² at 2.83–3.10 Å", "structure": {"cell_A": [[0.0, 4.935, 0.0], [-9.308, 0.0, 0.0], [0.0, 0.0, 38.4]], "symbols": "C Ta Ta C Ta Ta C Ta Ta C Ta Ta C Ta Ta C Ta Ta C Ta Ta C Ta Ta C Ta Ta C Ta Ta C Ta Ta C Ta Ta C Ta Ta C Ta Ta C Ta Ta Cu Cu Cu Al Cu Cu Cu Al Cu Cu Cu Al Cu Cu Cu Al Cu Cu Cu Al Cu Cu Cu Al Cu Cu Cu Al Cu Cu Cu Al Cu Cu Cu Al Cu Cu Cu Al Cu Cu Cu Al Cu Cu Cu Al", "substrate_atoms": 45, "positions_from_the_learned_potential_A": [[-4.66, 4.8, 6.85], [-3.1, 3.73, 7.56], [-4.66, 1.2, 8.41], [-6.21, 4.92, 9.34], [-4.66, 3.67, 10.29], [-6.21, 1.25, 11.14], [-4.65, 0.0, 12.04], [-3.1, 3.68, 12.94], [-4.65, 1.25, 13.83], [-6.2, 4.93, 14.73], [-4.66, 3.7, 15.67], [-6.22, 1.29, 16.49], [-4.67, 0.06, 17.39], [-3.1, 3.88, 18.4], [-4.59, 1.48, 18.98], [-1.55, 4.8, 6.85], [-0.0, 3.73, 7.56], [-1.55, 1.2, 8.41], [-3.1, 4.92, 9.34], [-1.55, 3.67, 10.29], [-3.1, 1.25, 11.14], [-1.55, 0.0, 12.04], [-0.0, 3.68, 12.94], [-1.55, 1.25, 13.83], [-3.1, 4.92, 14.72], [-1.55, 3.7, 15.68], [-3.1, 1.3, 16.45], [-1.53, 0.06, 17.4], [-9.3, 3.77, 18.37], [-1.62, 1.49, 18.97], [-7.76, 4.8, 6.85], [-6.21, 3.73, 7.56], [-7.76, 1.2, 8.41], [-0.0, 4.92, 9.34], [-7.76, 3.67, 10.29], [-0.0, 1.25, 11.14], [-7.76, 0.0, 12.04], [-6.21, 3.68, 12.94], [-7.76, 1.25, 13.83], [-0.0, 4.93, 14.73], [-7.76, 3.7, 15.66], [-9.29, 1.29, 16.49], [-7.75, 0.04, 17.42], [-6.21, 3.77, 18.37], [-7.75, 1.36, 19.11], [-1.75, 3.38, 31.46], [-8.73, 2.15, 31.45], [-8.73, 4.62, 31.45], [-1.75, 0.91, 31.55], [-7.83, 0.91, 29.38], [-0.86, 2.14, 29.39], [-0.86, 4.62, 29.39], [-7.85, 3.38, 29.4], [-1.73, 3.38, 27.32], [-8.72, 2.15, 27.33], [-8.72, 4.61, 27.33], [-1.73, 0.91, 27.33], [-7.84, 0.93, 25.27], [-0.92, 2.16, 25.28], [-0.89, 4.64, 25.23], [-7.84, 3.42, 25.3], [-1.75, 3.49, 23.1], [-8.76, 2.23, 23.36], [-8.76, 4.62, 23.21], [-1.71, 1.01, 23.07], [-7.78, 1.1, 21.56], [-0.55, 2.37, 21.15], [-0.69, 4.81, 20.92], [-7.76, 3.66, 20.85], [-6.4, 3.38, 31.46], [-4.08, 2.15, 31.45], [-4.08, 4.62, 31.45], [-6.41, 0.91, 31.55], [-3.18, 0.91, 29.38], [-5.52, 2.14, 29.39], [-5.52, 4.62, 29.39], [-3.19, 3.38, 29.4], [-6.38, 3.38, 27.32], [-4.07, 2.15, 27.33], [-4.07, 4.61, 27.33], [-6.38, 0.91, 27.33], [-3.2, 0.86, 25.2], [-5.5, 2.15, 25.27], [-5.48, 4.6, 25.28], [-3.19, 3.34, 25.23], [-6.45, 3.38, 23.18], [-4.07, 2.04, 23.13], [-4.09, 4.48, 23.1], [-6.25, 0.87, 23.3], [-3.11, 0.49, 21.01], [-5.66, 2.32, 21.14], [-5.54, 4.79, 20.95], [-3.11, 2.98, 21.03]], "relaxed_positions_A": [[-4.66, 4.8, 6.85], [-3.1, 3.73, 7.56], [-4.66, 1.2, 8.41], [-6.21, 4.92, 9.34], [-4.66, 3.67, 10.29], [-6.21, 1.25, 11.14], [-4.65, 0.0, 12.04], [-3.1, 3.68, 12.94], [-4.65, 1.25, 13.83], [-6.21, 4.94, 14.73], [-4.66, 3.69, 15.65], [-6.22, 1.26, 16.51], [-4.67, 0.03, 17.4], [-3.11, 3.8, 18.32], [-4.6, 1.43, 19.03], [-1.55, 4.8, 6.85], [-0.0, 3.73, 7.56], [-1.55, 1.2, 8.41], [-3.1, 4.92, 9.34], [-1.55, 3.67, 10.29], [-3.1, 1.25, 11.14], [-1.55, 0.0, 12.04], [0.0, 3.68, 12.94], [-1.55, 1.25, 13.83], [-3.1, 4.92, 14.72], [-1.55, 3.69, 15.65], [-3.11, 1.28, 16.47], [-1.54, 0.02, 17.41], [-9.3, 3.72, 18.36], [-1.62, 1.44, 19.02], [-7.76, 4.8, 6.85], [-6.21, 3.73, 7.56], [-7.76, 1.2, 8.41], [-0.0, 4.92, 9.34], [-7.76, 3.67, 10.29], [-0.0, 1.25, 11.14], [-7.76, 0.0, 12.04], [-6.21, 3.68, 12.94], [-7.76, 1.25, 13.83], [0.0, 4.93, 14.72], [-7.76, 3.69, 15.64], [-9.3, 1.26, 16.51], [-7.76, -0.01, 17.42], [-6.21, 3.72, 18.37], [-7.76, 1.3, 19.15], [-1.73, 3.35, 31.54], [-8.71, 2.12, 31.54], [-8.71, 4.58, 31.54], [-1.74, 0.88, 31.64], [-7.82, 0.88, 29.47], [-0.85, 2.11, 29.48], [-0.85, 4.59, 29.48], [-7.83, 3.35, 29.48], [-1.71, 3.35, 27.41], [-8.71, 2.12, 27.41], [-8.71, 4.58, 27.41], [-1.71, 0.88, 27.41], [-7.84, 0.91, 25.35], [-0.9, 2.14, 25.34], [-0.88, 4.62, 25.31], [-7.81, 3.39, 25.37], [-1.75, 3.46, 23.15], [-8.75, 2.2, 23.42], [-8.77, 4.59, 23.26], [-1.7, 0.99, 23.11], [-7.78, 1.07, 21.61], [-0.53, 2.34, 21.17], [-0.69, 4.78, 20.96], [-7.76, 3.64, 20.85], [-6.39, 3.35, 31.54], [-4.06, 2.12, 31.54], [-4.06, 4.58, 31.54], [-6.39, 0.88, 31.64], [-3.16, 0.88, 29.47], [-5.5, 2.11, 29.48], [-5.5, 4.59, 29.48], [-3.18, 3.35, 29.48], [-6.37, 3.35, 27.41], [-4.05, 2.12, 27.41], [-4.05, 4.58, 27.41], [-6.36, 0.88, 27.41], [-3.19, 0.85, 25.25], [-5.47, 2.14, 25.32], [-5.46, 4.59, 25.35], [-3.17, 3.32, 25.29], [-6.45, 3.38, 23.22], [-4.07, 2.03, 23.14], [-4.09, 4.46, 23.14], [-6.26, 0.87, 23.37], [-3.11, 0.52, 21.05], [-5.67, 2.31, 21.18], [-5.53, 4.77, 21.0], [-3.09, 3.03, 21.04]], "largest_force_eV_per_A": 0.038}, "run_times": ["structure search with the learned potential PET-MAD and D3 (93 atoms): 162 s on 16 vCPUs (AMD EPYC).", "r²SCAN+rVV10 relaxation of a slab in our DFT code, 7 runs (45 to 93 atoms): 38 to 258 s each on 16 vCPUs (AMD EPYC).", "r²SCAN+rVV10 single point of a slab in our DFT code, 7 runs (45 to 93 atoms): 35 to 545 s each on 16 vCPUs (AMD EPYC, Intel Xeon)."]}